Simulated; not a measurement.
{"formula": "NiB", "space_group": "I4_1/amd", "property": "surface energy and work function", "of": {"face": "(1 1 0)", "termination": "NiB, with NiB at 1.04 Å beneath it as cut"}, "method": {"name": "r²SCAN on a slab", "program": "dft", "known_error": "In our r²SCAN tests, work functions were 0.2 eV too low on average and up to 0.7 (37 faces of 16 crystals), and five elements' mean surface energies within 21% of measurement; compounds' are untested."}, "notes": ["The slab has no spin, so any moment that Ni would take up at the face is left out.", "The surface stress is rough: in our test on one face of a metal, it went from 0.8 to 1.9 N/m with the mesh and the thickness.", "The slab is bare and stoichiometric. A learned potential (PET-OMat) chose its cut and starting positions, from which r²SCAN relaxed it. A reconstruction may have been missed, and no other thickness was tried."], "caution": "The crystal's structure or ground state is in some doubt; see the notes after the results.", "structure": {"origin_choice": 2, "cell": {"a": 2.938, "c": 14.663}, "sites": [["Ni", "8e", 0, 0.25, 0.0737], ["B", "8e", 0, 0.25, 0.2157]], "relaxed_in": "r²SCAN", "starting_structure": "a guess, made by putting other elements into another crystal's structure, and relaxing or resizing it with learned potentials", "slab": {"atoms": 40, "thickness_A": 10.4, "surface_cell": {"a": 4.15, "b": 7.62, "gamma": 105.8}}}, "values": {"surface_energy_J_per_m2": 1.61, "work_function_eV": 5.35, "tensile_surface_stress_averaged_over_directions_N_per_m": 5.6, "outer_atoms_move_out_from_slab_middle_A": {"Ni": -0.12, "B": -0.06}}, "ground_state": {"method": "r²SCAN", "program": "dft", "energy_above_hull_meV_per_atom": 20, "magnetic_order": "none"}, "notes_on_the_results": {"notes": ["The cut breaks 39.4 Ni–B (2.16 Å), 19.7 Ni–Ni (2.56 to 2.61 Å) and 6.6 B–B (1.78 Å) bonds per nm², for the two new faces together.", "The remaining notes are on the crystal's structure and ground state.", "Another structure of this formula, a measured one (COD 9008947) in space group Cmcm, lies 18 meV per atom below the crystal."]}, "run_times": {"this_property": ["The learned potential PET-OMat, first guess at the structure, which DFT may not use (8 atoms): 8 s on 4 vCPUs (Intel Xeon).", "The learned potential PET-OMat, screening and relaxations of candidate slabs, 4 runs (at most 112 atoms): from 26 s (1 face) to 3.1 min (12 faces) on 16 vCPUs, summing to 4.8 min.", "r²SCAN relaxation in a fixed cell, 3 runs (cell with vacuum): from 20 s (16 atoms, 169 k-points, 7 steps) to 69 s (32 atoms, 65 k-points, 7 steps) on 16 vCPUs (Intel Xeon), summing to 2.1 min.", "r²SCAN single point, 2 runs (cell with vacuum): 56 s (40 atoms, 104 k-points) and 56 s (32 atoms, 152 k-points) on 16 vCPUs (Intel Xeon).", "r²SCAN single point, 4 runs: from 53 s (16 atoms, 361 k-points, cell with vacuum) to 2.0 min (8 atoms, 3,496 k-points) on 4 vCPUs (Intel Xeon), summing to 5.9 min.", "Together these used 2.7 vCPU-hours.", "These runs were for 3 cuts of its faces together."]}}